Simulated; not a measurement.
{"formula": "LaPdPtZn", "space_group": "R3m", "property": "Bader charges", "method": {"name": "r²SCAN, with Bader's analysis of the density", "program": "our DFT code", "known_error": "In our tests on over 100 crystals, our DFT code's and VASP's mean charges of an element differed by 0.01 e in the median, and by about 0.3 e at most, in perchlorates, where our DFT code's match a calculation with all the electrons."}, "notes": ["A Bader charge is not an oxidation state: in a salt it's usually smaller, and in an alloy it also counts how the atoms share the space.", "Our own script averages the atoms' charges, and gives any maximum of the density on a bond between two like atoms of a non-metal or metalloid to those atoms.", "Electrons between the atoms, as in an electride, count as an atom's unless the density has a maximum there.", "The values leave out spin–orbit coupling."], "values": {"mean_charges_e": {"La": 1.61, "Pd": -0.73, "Pt": -1.21, "Zn": 0.33}, "mean_basin_volumes_Å3": {"La": 21.6, "Pd": 21.6, "Pt": 24.8, "Zn": 14.3}}, "structure": {"cell": {"a": 4.383, "c": 14.827}, "sites": [["La", "3a", 0, 0, 0], ["Pd", "3a", 0, 0, 0.208], ["Pt", "3a", 0, 0, 0.7879], ["Zn", "3a", 0, 0, 0.4945]], "relaxed_in": "r²SCAN", "starting_structure": "a calculated one from the Alexandria database"}, "ground_state": {"method": "r²SCAN", "program": "our DFT code", "energy_above_hull_meV_per_atom": 30, "magnetic_order": "none"}, "run_times": {"this_property": ["Our DFT code, r²SCAN single point with Bader charges (4 atoms, 2,700 k-points): 38 s on 4 vCPUs (AMD EPYC)."]}}